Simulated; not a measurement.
{"material": "amorphous Sc₀.₆B₀.₄O₁.₅ on GaN", "family": "amorphous insulators on GaN and silicon carbide", "design": {"channel": "GaN", "host": "Sc", "guest": "B", "share": 0.4, "nitrogen": 0}, "what": "one periodic stack of amorphous Sc₀.₆B₀.₄O₁.₅ and GaN(0001), with two interfaces", "formula": "Ga120Sc30B20H18N120O84", "method": "Quenched from the melt with the learned potential PET-MAD, and partly relaxed in r²SCAN with the channel's inner planes held. The barriers use this stack's line-up, HSE06 edges for the channel, and dielectric-dependent PBE0 edges for the vibrating glass. The channel is two mirrored halves, whose backs are capped with hydrogen and face each other across a gap.", "check_against_measurements": {"summary": "Barriers for holes were compared with 18 photoemission values from three groups, mostly of simple oxides on GaN. A change of insulator within one group's values was 0.63 eV off, against 1.03 eV for predicting no change, but among the metal oxides alone it was hardly better than predicting no change. Barriers for electrons failed the same check (1.6 eV off, no better than no change), and oxynitrides, the interface's own dipole and the other properties are unchecked.", "properties": {"barrier for holes": {"bar": "missed, with an error in a change of 0.63 eV, where 0.5 was allowed and predicting no change gives 1.03", "least_change_taken_as_resolved": "0.65 eV"}}, "failed": {"barrier for electrons": "an error in a change of 1.63 eV, against a bar of 0.50 and 1.60 for predicting no change"}}, "known_limit": "Against 12 measured cases on GaN and SiC, ten of this method's conduction edges were within about 0.8 eV, as often high as low. MgO's was about 3 eV too low, and that of an oxide of Al and Ti 1.5 eV too high. So a change in the barrier for electrons between insulators was no better than predicting none.", "caveats": ["By our own rule, a cell is partly crystallised if its cations' strongest Bragg peak is over half a perfect crystal's. Glassy ones have 0.15 to 0.4 of it, and some lie between.", "The hybrid's gaps of these glasses can miss those of real films by about 2 eV either way. Silica's is 9.9 eV against a measured 8.9 (Afanas'ev and Stesmans, 2000), and MgO's barriers on GaN are 2.3 eV for holes and 0.1 for electrons, against a measured 1.2 and 2.8 (Supardan and colleagues, 2019)."], "quench_ps": 14.4, "partly_crystallised": false, "strongest_bragg_peak_of_the_cations": 0.249, "barriers_ev": {"electrons": 2.528, "holes": 1.317}, "r2scan_gap_at_one_k_point_ev": 2.307, "largest_force_left_ev_angstrom": 0.063, "structure_from_learned_potential": {"lattice_angstrom": [[9.567, 5.524, 0.0], [-9.567, 5.524, 0.0], [0.0, 0.0, 47.127]], "sites_fractional": [["Ga", 0.9975, 0.4928, 0.5967], ["Ga", 0.1584, 0.8257, 0.5958], ["Ga", 0.0008, 0.9958, 0.597], ["Ga", 0.1658, 0.3289, 0.5981], ["Ga", 0.3324, 0.6634, 0.5935], ["Ga", 0.332, 0.1601, 0.5953], ["Ga", 0.4989, 0.4992, 0.5947], ["Ga", 0.6697, 0.8331, 0.5952], ["Ga", 0.493, 0.9988, 0.5932], ["Ga", 0.6672, 0.3308, 0.5939], ["Ga", 0.8317, 0.6657, 0.592], ["Ga", 0.8299, 0.1658, 0.5947], ["N", 0.1631, 0.6613, 0.5819], ["N", 0.3246, 0.9921, 0.581], ["N", 0.1674, 0.1648, 0.583], ["N", 0.3298, 0.4946, 0.5819], ["N", 0.4995, 0.8337, 0.5817], ["N", 0.4988, 0.3295, 0.5823], ["N", 0.6632, 0.6653, 0.5804], ["N", 0.8373, 0.0021, 0.5825], ["N", 0.6622, 0.1627, 0.5809], ["N", 0.8342, 0.4966, 0.5814], ["N", 0.9988, 0.8322, 0.5805], ["N", 0.001, 0.3294, 0.5822], ["Ga", 0.1657, 0.666, 0.5405], ["Ga", 0.3315, 0.9987, 0.5399], ["Ga", 0.1664, 0.1666, 0.5411], ["Ga", 0.3322, 0.4984, 0.5404], ["Ga", 0.5002, 0.8334, 0.5402], ["Ga", 0.4996, 0.3327, 0.5404], ["Ga", 0.6658, 0.6667, 0.5396], ["Ga", 0.8346, 0.0004, 0.5407], ["Ga", 0.6664, 0.1662, 0.5397], ["Ga", 0.8343, 0.4994, 0.54], ["Ga", 0.0007, 0.8343, 0.5398], ["Ga", 0.0011, 0.3333, 0.5408], ["N", 0.0, 0.5, 0.5267], ["N", 0.1667, 0.8333, 0.5267], ["N", 0.0, 0.0, 0.5267], ["N", 0.1667, 0.3333, 0.5267], ["N", 0.3333, 0.6667, 0.5267], ["N", 0.3333, 0.1667, 0.5267], ["N", 0.5, 0.5, 0.5267], ["N", 0.6667, 0.8333, 0.5267], ["N", 0.5, 0.0, 0.5267], ["N", 0.6667, 0.3333, 0.5267], ["N", 0.8333, 0.6667, 0.5267], ["N", 0.8333, 0.1667, 0.5267], ["Ga", 0.0, 0.5, 0.4851], ["Ga", 0.1667, 0.8333, 0.4851], ["Ga", 0.0, 0.0, 0.4851], ["Ga", 0.1667, 0.3333, 0.4851], ["Ga", 0.3333, 0.6667, 0.4851], ["Ga", 0.3333, 0.1667, 0.4851], ["Ga", 0.5, 0.5, 0.4851], ["Ga", 0.6667, 0.8333, 0.4851], ["Ga", 0.5, 0.0, 0.4851], ["Ga", 0.6667, 0.3333, 0.4851], ["Ga", 0.8333, 0.6667, 0.4851], ["Ga", 0.8333, 0.1667, 0.4851], ["N", 0.1667, 0.6667, 0.4716], ["N", 0.3333, 1.0, 0.4716], ["N", 0.1667, 0.1667, 0.4716], ["N", 0.3333, 0.5, 0.4716], ["N", 0.5, 0.8333, 0.4716], ["N", 0.5, 0.3333, 0.4716], ["N", 0.6667, 0.6667, 0.4716], ["N", 0.8333, 1.0, 0.4716], ["N", 0.6667, 0.1667, 0.4716], ["N", 0.8333, 0.5, 0.4716], ["N", 0.0, 0.8333, 0.4716], ["N", 1.0, 0.3333, 0.4716], ["Ga", 0.1667, 0.6667, 0.43], ["Ga", 0.3333, 1.0, 0.43], ["Ga", 0.1667, 0.1667, 0.43], ["Ga", 0.3333, 0.5, 0.43], ["Ga", 0.5, 0.8333, 0.43], ["Ga", 0.5, 0.3333, 0.43], ["Ga", 0.6667, 0.6667, 0.43], ["Ga", 0.8333, 1.0, 0.43], ["Ga", 0.6667, 0.1667, 0.43], ["Ga", 0.8333, 0.5, 0.43], ["Ga", 0.0, 0.8333, 0.43], ["Ga", 1.0, 0.3333, 0.43], ["N", 0.0, 0.5, 0.4164], ["N", 0.1667, 0.8333, 0.4164], ["N", 0.0, 0.0, 0.4164], ["N", 0.1667, 0.3333, 0.4164], ["N", 0.3333, 0.6667, 0.4164], ["N", 0.3333, 0.1667, 0.4164], ["N", 0.5, 0.5, 0.4164], ["N", 0.6667, 0.8333, 0.4164], ["N", 0.5, 0.0, 0.4164], ["N", 0.6667, 0.3333, 0.4164], ["N", 0.8333, 0.6667, 0.4164], ["N", 0.8333, 0.1667, 0.4164], ["Ga", 0.0, 0.5, 0.3749], ["Ga", 0.1667, 0.8333, 0.3749], ["Ga", 0.0, 0.0, 0.3749], ["Ga", 0.1667, 0.3333, 0.3749], ["Ga", 0.3333, 0.6667, 0.3749], ["Ga", 0.3333, 0.1667, 0.3749], ["Ga", 0.5, 0.5, 0.3749], ["Ga", 0.6667, 0.8333, 0.3749], ["Ga", 0.5, 0.0, 0.3749], ["Ga", 0.6667, 0.3333, 0.3749], ["Ga", 0.8333, 0.6667, 0.3749], ["Ga", 0.8333, 0.1667, 0.3749], ["N", 0.1667, 0.6667, 0.3613], ["N", 0.3333, 1.0, 0.3613], ["N", 0.1667, 0.1667, 0.3613], ["N", 0.3333, 0.5, 0.3613], ["N", 0.5, 0.8333, 0.3613], ["N", 0.5, 0.3333, 0.3613], ["N", 0.6667, 0.6667, 0.3613], ["N", 0.8333, 1.0, 0.3613], ["N", 0.6667, 0.1667, 0.3613], ["N", 0.8333, 0.5, 0.3613], ["N", 0.0, 0.8333, 0.3613], ["N", 1.0, 0.3333, 0.3613], ["H", 0.3333, 1.0, 0.3397], ["H", 0.1667, 0.1667, 0.3397], ["H", 0.3333, 0.5, 0.3397], ["H", 0.5, 0.8333, 0.3397], ["H", 0.6667, 0.6667, 0.3397], ["H", 0.6667, 0.1667, 0.3397], ["H", 0.8333, 0.5, 0.3397], ["H", 0.0, 0.8333, 0.3397], ["H", 1.0, 0.3333, 0.3397], ["Ga", 0.0043, 0.5064, 0.0012], ["Ga", 0.1746, 0.8358, 0.9985], ["Ga", 0.0013, 1.0, 0.9991], ["Ga", 0.1741, 0.3407, 0.0002], ["Ga", 0.3397, 0.6721, 0.0004], ["Ga", 0.3427, 0.1681, 0.0004], ["Ga", 0.5012, 0.504, 0.002], ["Ga", 0.6769, 0.844, 0.9986], ["Ga", 0.5145, 0.0084, 0.0019], ["Ga", 0.6691, 0.3405, 0.0018], ["Ga", 0.8379, 0.6714, 0.9991], ["Ga", 0.8448, 0.1748, 0.0004], ["N", 0.1736, 0.6718, 0.0137], ["N", 0.3403, 0.0011, 0.0135], ["N", 0.1723, 0.1689, 0.0111], ["N", 0.3371, 0.5044, 0.0154], ["N", 0.5082, 0.8375, 0.0134], ["N", 0.5001, 0.3371, 0.015], ["N", 0.6712, 0.673, 0.0124], ["N", 0.8403, 0.0066, 0.0145], ["N", 0.6777, 0.1778, 0.0142], ["N", 0.8361, 0.5054, 0.0141], ["N", 0.0072, 0.8357, 0.0128], ["N", 0.009, 0.3412, 0.0141], ["Ga", 0.1679, 0.6677, 0.055], ["Ga", 0.3336, 0.9994, 0.055], ["Ga", 0.1671, 0.1668, 0.0542], ["Ga", 0.3334, 0.5005, 0.0559], ["Ga", 0.5013, 0.8333, 0.055], ["Ga", 0.4996, 0.3336, 0.0559], ["Ga", 0.6678, 0.6682, 0.0546], ["Ga", 0.8341, 0.0006, 0.0552], ["Ga", 0.6687, 0.1684, 0.0554], ["Ga", 0.8338, 0.501, 0.0553], ["Ga", 0.0012, 0.8335, 0.0545], ["Ga", 0.0012, 0.3343, 0.0553], ["N", 0.0, 0.5, 0.0687], ["N", 0.1667, 0.8333, 0.0687], ["N", 0.0, 0.0, 0.0687], ["N", 0.1667, 0.3333, 0.0687], ["N", 0.3333, 0.6667, 0.0687], ["N", 0.3333, 0.1667, 0.0687], ["N", 0.5, 0.5, 0.0687], ["N", 0.6667, 0.8333, 0.0687], ["N", 0.5, 0.0, 0.0687], ["N", 0.6667, 0.3333, 0.0687], ["N", 0.8333, 0.6667, 0.0687], ["N", 0.8333, 0.1667, 0.0687], ["Ga", 0.0, 0.5, 0.1102], ["Ga", 0.1667, 0.8333, 0.1102], ["Ga", 0.0, 0.0, 0.1102], ["Ga", 0.1667, 0.3333, 0.1102], ["Ga", 0.3333, 0.6667, 0.1102], ["Ga", 0.3333, 0.1667, 0.1102], ["Ga", 0.5, 0.5, 0.1102], ["Ga", 0.6667, 0.8333, 0.1102], ["Ga", 0.5, 0.0, 0.1102], ["Ga", 0.6667, 0.3333, 0.1102], ["Ga", 0.8333, 0.6667, 0.1102], ["Ga", 0.8333, 0.1667, 0.1102], ["N", 0.1667, 0.6667, 0.1238], ["N", 0.3333, 1.0, 0.1238], ["N", 0.1667, 0.1667, 0.1238], ["N", 0.3333, 0.5, 0.1238], ["N", 0.5, 0.8333, 0.1238], ["N", 0.5, 0.3333, 0.1238], ["N", 0.6667, 0.6667, 0.1238], ["N", 0.8333, 1.0, 0.1238], ["N", 0.6667, 0.1667, 0.1238], ["N", 0.8333, 0.5, 0.1238], ["N", 0.0, 0.8333, 0.1238], ["N", 1.0, 0.3333, 0.1238], ["Ga", 0.1667, 0.6667, 0.1653], ["Ga", 0.3333, 1.0, 0.1653], ["Ga", 0.1667, 0.1667, 0.1653], ["Ga", 0.3333, 0.5, 0.1653], ["Ga", 0.5, 0.8333, 0.1653], ["Ga", 0.5, 0.3333, 0.1653], ["Ga", 0.6667, 0.6667, 0.1653], ["Ga", 0.8333, 1.0, 0.1653], ["Ga", 0.6667, 0.1667, 0.1653], ["Ga", 0.8333, 0.5, 0.1653], ["Ga", 0.0, 0.8333, 0.1653], ["Ga", 1.0, 0.3333, 0.1653], ["N", 0.0, 0.5, 0.1789], ["N", 0.1667, 0.8333, 0.1789], ["N", 0.0, 0.0, 0.1789], ["N", 0.1667, 0.3333, 0.1789], ["N", 0.3333, 0.6667, 0.1789], ["N", 0.3333, 0.1667, 0.1789], ["N", 0.5, 0.5, 0.1789], ["N", 0.6667, 0.8333, 0.1789], ["N", 0.5, 0.0, 0.1789], ["N", 0.6667, 0.3333, 0.1789], ["N", 0.8333, 0.6667, 0.1789], ["N", 0.8333, 0.1667, 0.1789], ["Ga", 0.0, 0.5, 0.2204], ["Ga", 0.1667, 0.8333, 0.2204], ["Ga", 0.0, 0.0, 0.2204], ["Ga", 0.1667, 0.3333, 0.2204], ["Ga", 0.3333, 0.6667, 0.2204], ["Ga", 0.3333, 0.1667, 0.2204], ["Ga", 0.5, 0.5, 0.2204], ["Ga", 0.6667, 0.8333, 0.2204], ["Ga", 0.5, 0.0, 0.2204], ["Ga", 0.6667, 0.3333, 0.2204], ["Ga", 0.8333, 0.6667, 0.2204], ["Ga", 0.8333, 0.1667, 0.2204], ["N", 0.1667, 0.6667, 0.234], ["N", 0.3333, 1.0, 0.234], ["N", 0.1667, 0.1667, 0.234], ["N", 0.3333, 0.5, 0.234], ["N", 0.5, 0.8333, 0.234], ["N", 0.5, 0.3333, 0.234], ["N", 0.6667, 0.6667, 0.234], ["N", 0.8333, 1.0, 0.234], ["N", 0.6667, 0.1667, 0.234], ["N", 0.8333, 0.5, 0.234], ["N", 0.0, 0.8333, 0.234], ["N", 1.0, 0.3333, 0.234], ["H", 0.3333, 1.0, 0.2557], ["H", 0.1667, 0.1667, 0.2557], ["H", 0.3333, 0.5, 0.2557], ["H", 0.5, 0.8333, 0.2557], ["H", 0.6667, 0.6667, 0.2557], ["H", 0.6667, 0.1667, 0.2557], ["H", 0.8333, 0.5, 0.2557], ["H", 0.0, 0.8333, 0.2557], ["H", 1.0, 0.3333, 0.2557], ["Sc", 0.0091, 0.3696, 0.9385], ["O", 0.8234, 0.6329, 0.6828], ["O", 0.5344, 0.9955, 0.9101], ["O", 0.6282, 0.3639, 0.9642], ["Sc", 0.7044, 0.5831, 0.7176], ["B", 0.5059, 0.2768, 0.9496], ["B", 0.1081, 0.2545, 0.8883], ["O", 0.7607, 0.2636, 0.6756], ["O", 0.5579, 0.334, 0.705], ["Sc", 0.4535, 0.044, 0.8069], ["O", 0.6855, 0.3341, 0.6343], ["O", 0.8773, 0.6166, 0.7399], ["O", 0.4483, 0.0354, 0.7328], ["O", 0.6178, 0.0635, 0.7841], ["O", 0.6653, 0.6749, 0.8021], ["Sc", 0.8644, 0.8013, 0.8235], ["O", 0.6156, 0.7708, 0.7607], ["B", 0.1901, 0.8964, 0.901], ["Sc", 0.9816, 0.8031, 0.6585], ["Sc", 0.4638, 0.8849, 0.8761], ["O", 0.6408, 0.6283, 0.8996], ["O", 0.9607, 0.2854, 0.7129], ["O", 0.1182, 0.4175, 0.8348], ["O", 0.7588, 0.264, 0.737], ["O", 0.5637, 0.781, 0.8791], ["O", 0.0481, 0.3125, 0.9034], ["O", 0.3674, 0.8616, 0.7856], ["O", 0.5046, 0.3212, 0.923], ["O", 0.4061, 0.0664, 0.6771], ["B", 0.8539, 0.9445, 0.9473], ["O", 0.2092, 0.3981, 0.9612], ["O", 0.8153, 0.2361, 0.8284], ["O", 0.156, 0.2071, 0.7327], ["O", 0.2742, 0.106, 0.8536], ["Sc", 0.0006, 0.6712, 0.9385], ["O", 0.1537, 0.8432, 0.7477], ["O", 0.3402, 0.6677, 0.6332], ["O", 0.171, 0.4844, 0.68], ["O", 0.7952, 0.5878, 0.8346], ["O", 0.8019, 0.3845, 0.876], ["B", 0.2107, 0.3367, 0.736], ["O", 0.4646, 0.5018, 0.9617], ["O", 0.9823, 0.4763, 0.7376], ["O", 0.2887, 0.0292, 0.9078], ["O", 0.9613, 0.7707, 0.7908], ["Sc", 0.9414, 0.0968, 0.7205], ["O", 0.4439, 0.6927, 0.6822], ["O", 0.0468, 0.9086, 0.8475], ["O", 0.7848, 0.8015, 0.867], ["O", 0.9726, 0.9713, 0.9608], ["Sc", 0.1946, 0.5853, 0.7165], ["O", 0.8277, 0.663, 0.9597], ["O", 0.0073, 0.4763, 0.6359], ["O", 0.135, 0.6293, 0.8172], ["B", 0.3438, 0.5168, 0.9599], ["O", 0.1294, 0.7876, 0.6347], ["O", 0.2354, 0.9628, 0.8144], ["O", 0.1929, 0.8319, 0.9588], ["O", 0.4708, 0.0047, 0.6335], ["O", 0.8515, 0.9774, 0.919], ["Sc", 0.1647, 0.6414, 0.6534], ["O", 0.1116, 0.9525, 0.6889], ["Sc", 0.5117, 0.9202, 0.7554], ["Sc", 0.1623, 0.1257, 0.6636], ["O", 0.3369, 0.3055, 0.6828], ["Sc", 0.7121, 0.0689, 0.9353], ["B", 0.9011, 0.5228, 0.7529], ["B", 0.6268, 0.6623, 0.7745], ["O", 0.3602, 0.6468, 0.962], ["B", 0.4633, 0.7963, 0.7008], ["O", 0.0793, 0.5843, 0.9094], ["O", 0.0264, 0.979, 0.6351], ["O", 0.3366, 0.1278, 0.6346], ["B", 0.9348, 0.0665, 0.7843], ["Sc", 0.9814, 0.22, 0.8306], ["O", 0.9179, 0.0109, 0.8111], ["Sc", 0.3748, 0.2284, 0.8859], ["Sc", 0.5855, 0.1585, 0.7048], ["O", 0.3957, 0.1591, 0.9618], ["O", 0.9517, 0.003, 0.7607], ["O", 0.0502, 0.8379, 0.9048], ["Sc", 0.9632, 0.9527, 0.8852], ["O", 0.8499, 0.4661, 0.7786], ["O", 0.7883, 0.7958, 0.7264], ["O", 0.616, 0.5498, 0.7601], ["Sc", 0.3589, 0.4936, 0.6616], ["B", 0.1668, 0.6574, 0.8886], ["O", 0.9964, 0.1314, 0.6796], ["O", 0.5562, 0.3492, 0.8638], ["Sc", 0.971, 0.8289, 0.7517], ["B", 0.6578, 0.7398, 0.8826], ["Sc", 0.3816, 0.9759, 0.9405], ["O", 0.824, 0.6678, 0.6304], ["O", 0.8163, 0.2037, 0.6329], ["B", 0.7133, 0.8491, 0.7395], ["O", 0.9411, 0.1954, 0.7826], ["B", 0.1842, 0.9945, 0.8387], ["B", 0.4036, 0.0667, 0.6483], ["O", 0.2076, 0.6227, 0.8644], ["O", 0.7212, 0.8927, 0.96], ["Sc", 0.7788, 0.2466, 0.7865], ["O", 0.6718, 0.8543, 0.6331], ["O", 0.7255, 0.973, 0.7327], ["O", 0.1709, 0.3173, 0.6379], ["O", 0.5514, 0.024, 0.9635], ["Sc", 0.7, 0.4944, 0.7992], ["O", 0.516, 0.0348, 0.8466], ["O", 0.5043, 0.4988, 0.6336], ["O", 0.5437, 0.9302, 0.6909], ["Sc", 0.6516, 0.5357, 0.9373], ["B", 0.4701, 0.3726, 0.693], ["Sc", 0.1614, 0.783, 0.7924], ["O", 0.3897, 0.7592, 0.7259], ["B", 0.1486, 0.5512, 0.8376], ["Sc", 0.7236, 0.5263, 0.8729], ["O", 0.0204, 0.1451, 0.8689], ["B", 0.7504, 0.266, 0.6471], ["O", 0.5394, 0.5181, 0.6878], ["O", 0.249, 0.8108, 0.893], ["Sc", 0.6827, 0.5184, 0.6535], ["Sc", 0.9938, 0.3018, 0.6651], ["Sc", 0.2566, 0.9202, 0.7103], ["O", 0.8786, 0.1919, 0.962], ["Sc", 0.5186, 0.8499, 0.6506], ["B", 0.8927, 0.3345, 0.7286], ["O", 0.1772, 0.727, 0.692], ["O", 0.9989, 0.5205, 0.9626], ["O", 0.2416, 0.2871, 0.8923], ["O", 0.7963, 0.2873, 0.9221], ["O", 0.2634, 0.4668, 0.7391], ["O", 0.6127, 0.2827, 0.8077], ["B", 0.8015, 0.3877, 0.9049], ["O", 0.8031, 0.5111, 0.9147], ["Sc", 0.6597, 0.2453, 0.8482]]}, "structure_after_r2scan": {"lattice_angstrom": [[9.567, 5.524, 0.0], [-9.567, 5.524, 0.0], [0.0, 0.0, 47.127]], "sites_fractional": [["Ga", 0.997, 0.4915, 0.5966], ["Ga", 0.1578, 0.8242, 0.596], ["Ga", 0.0002, 0.9939, 0.5974], ["Ga", 0.1647, 0.3271, 0.5982], ["Ga", 0.3324, 0.6625, 0.5937], ["Ga", 0.3314, 0.1585, 0.5956], ["Ga", 0.4983, 0.4977, 0.595], ["Ga", 0.6694, 0.832, 0.5955], ["Ga", 0.4923, 0.9975, 0.5934], ["Ga", 0.6667, 0.3296, 0.594], ["Ga", 0.831, 0.6639, 0.5925], ["Ga", 0.8293, 0.1647, 0.5948], ["N", 0.163, 0.6602, 0.582], ["N", 0.3242, 0.991, 0.5811], ["N", 0.1668, 0.163, 0.5832], ["N", 0.3294, 0.4934, 0.5821], ["N", 0.4994, 0.833, 0.5818], ["N", 0.4983, 0.3282, 0.5824], ["N", 0.6629, 0.664, 0.5807], ["N", 0.8369, 0.001, 0.5827], ["N", 0.6615, 0.1616, 0.581], ["N", 0.8336, 0.4952, 0.5814], ["N", 0.998, 0.8306, 0.5809], ["N", 0.0003, 0.328, 0.5822], ["Ga", 0.1657, 0.6659, 0.5406], ["Ga", 0.3314, 0.9986, 0.54], ["Ga", 0.1663, 0.1664, 0.5413], ["Ga", 0.3321, 0.4982, 0.5406], ["Ga", 0.5003, 0.8334, 0.5403], ["Ga", 0.4995, 0.3326, 0.5405], ["Ga", 0.6658, 0.6666, 0.5399], ["Ga", 0.8347, 0.0004, 0.5409], ["Ga", 0.6663, 0.1661, 0.5398], ["Ga", 0.8343, 0.4995, 0.5401], ["Ga", 0.0006, 0.834, 0.5401], ["Ga", 0.001, 0.3332, 0.5408], ["N", 0.0, 0.5, 0.5267], ["N", 0.1667, 0.8333, 0.5267], ["N", 0.0, 0.0, 0.5267], ["N", 0.1667, 0.3333, 0.5267], ["N", 0.3333, 0.6667, 0.5267], ["N", 0.3333, 0.1667, 0.5267], ["N", 0.5, 0.5, 0.5267], ["N", 0.6667, 0.8333, 0.5267], ["N", 0.5, 0.0, 0.5267], ["N", 0.6667, 0.3333, 0.5267], ["N", 0.8333, 0.6667, 0.5267], ["N", 0.8333, 0.1667, 0.5267], ["Ga", 0.0, 0.5, 0.4851], ["Ga", 0.1667, 0.8333, 0.4851], ["Ga", 0.0, 0.0, 0.4851], ["Ga", 0.1667, 0.3333, 0.4851], ["Ga", 0.3333, 0.6667, 0.4851], ["Ga", 0.3333, 0.1667, 0.4851], ["Ga", 0.5, 0.5, 0.4851], ["Ga", 0.6667, 0.8333, 0.4851], ["Ga", 0.5, 0.0, 0.4851], ["Ga", 0.6667, 0.3333, 0.4851], ["Ga", 0.8333, 0.6667, 0.4851], ["Ga", 0.8333, 0.1667, 0.4851], ["N", 0.1667, 0.6667, 0.4716], ["N", 0.3333, 1.0, 0.4716], ["N", 0.1667, 0.1667, 0.4716], ["N", 0.3333, 0.5, 0.4716], ["N", 0.5, 0.8333, 0.4716], ["N", 0.5, 0.3333, 0.4716], ["N", 0.6667, 0.6667, 0.4716], ["N", 0.8333, 1.0, 0.4716], ["N", 0.6667, 0.1667, 0.4716], ["N", 0.8333, 0.5, 0.4716], ["N", 0.0, 0.8333, 0.4716], ["N", 1.0, 0.3333, 0.4716], ["Ga", 0.1667, 0.6667, 0.43], ["Ga", 0.3333, 1.0, 0.43], ["Ga", 0.1667, 0.1667, 0.43], ["Ga", 0.3333, 0.5, 0.43], ["Ga", 0.5, 0.8333, 0.43], ["Ga", 0.5, 0.3333, 0.43], ["Ga", 0.6667, 0.6667, 0.43], ["Ga", 0.8333, 1.0, 0.43], ["Ga", 0.6667, 0.1667, 0.43], ["Ga", 0.8333, 0.5, 0.43], ["Ga", 0.0, 0.8333, 0.43], ["Ga", 1.0, 0.3333, 0.43], ["N", 0.0, 0.5, 0.4164], ["N", 0.1667, 0.8333, 0.4164], ["N", 0.0, 0.0, 0.4164], ["N", 0.1667, 0.3333, 0.4164], ["N", 0.3333, 0.6667, 0.4164], ["N", 0.3333, 0.1667, 0.4164], ["N", 0.5, 0.5, 0.4164], ["N", 0.6667, 0.8333, 0.4164], ["N", 0.5, 0.0, 0.4164], ["N", 0.6667, 0.3333, 0.4164], ["N", 0.8333, 0.6667, 0.4164], ["N", 0.8333, 0.1667, 0.4164], ["Ga", 0.0, 0.5, 0.3749], ["Ga", 0.1667, 0.8333, 0.3749], ["Ga", 0.0, 0.0, 0.3749], ["Ga", 0.1667, 0.3333, 0.3749], ["Ga", 0.3333, 0.6667, 0.3749], ["Ga", 0.3333, 0.1667, 0.3749], ["Ga", 0.5, 0.5, 0.3749], ["Ga", 0.6667, 0.8333, 0.3749], ["Ga", 0.5, 0.0, 0.3749], ["Ga", 0.6667, 0.3333, 0.3749], ["Ga", 0.8333, 0.6667, 0.3749], ["Ga", 0.8333, 0.1667, 0.3749], ["N", 0.1667, 0.6667, 0.3613], ["N", 0.3333, 1.0, 0.3613], ["N", 0.1667, 0.1667, 0.3613], ["N", 0.3333, 0.5, 0.3613], ["N", 0.5, 0.8333, 0.3613], ["N", 0.5, 0.3333, 0.3613], ["N", 0.6667, 0.6667, 0.3613], ["N", 0.8333, 1.0, 0.3613], ["N", 0.6667, 0.1667, 0.3613], ["N", 0.8333, 0.5, 0.3613], ["N", 0.0, 0.8333, 0.3613], ["N", 1.0, 0.3333, 0.3613], ["H", 0.3333, 1.0, 0.3397], ["H", 0.1667, 0.1667, 0.3397], ["H", 0.3333, 0.5, 0.3397], ["H", 0.5, 0.8333, 0.3397], ["H", 0.6667, 0.6667, 0.3397], ["H", 0.6667, 0.1667, 0.3397], ["H", 0.8333, 0.5, 0.3397], ["H", 0.0, 0.8333, 0.3397], ["H", 1.0, 0.3333, 0.3397], ["Ga", 0.001, 0.5061, 0.0008], ["Ga", 0.1704, 0.8353, 0.9982], ["Ga", 0.9968, 0.9991, 0.9988], ["Ga", 0.1703, 0.3396, 0.0002], ["Ga", 0.3364, 0.6713, 0.0004], ["Ga", 0.3387, 0.1678, 0.0003], ["Ga", 0.4974, 0.5033, 0.0019], ["Ga", 0.6732, 0.8439, 0.9986], ["Ga", 0.5093, 0.0073, 0.0014], ["Ga", 0.6651, 0.3399, 0.0012], ["Ga", 0.8334, 0.6702, 0.9989], ["Ga", 0.84, 0.1737, 0.0003], ["N", 0.1704, 0.6715, 0.0136], ["N", 0.3365, 0.0007, 0.0134], ["N", 0.1685, 0.1679, 0.0112], ["N", 0.3337, 0.5038, 0.0155], ["N", 0.5048, 0.8374, 0.0133], ["N", 0.497, 0.3368, 0.015], ["N", 0.6675, 0.6726, 0.0124], ["N", 0.8368, 0.0062, 0.0145], ["N", 0.6732, 0.1768, 0.0138], ["N", 0.8325, 0.5044, 0.0138], ["N", 0.0032, 0.835, 0.0125], ["N", 0.0053, 0.3404, 0.0138], ["Ga", 0.1675, 0.6677, 0.0549], ["Ga", 0.3331, 0.9992, 0.0549], ["Ga", 0.1665, 0.1666, 0.0542], ["Ga", 0.3331, 0.5004, 0.0559], ["Ga", 0.501, 0.8334, 0.0548], ["Ga", 0.4994, 0.3337, 0.0558], ["Ga", 0.6673, 0.6681, 0.0545], ["Ga", 0.8337, 0.0006, 0.0551], ["Ga", 0.6681, 0.1683, 0.0552], ["Ga", 0.8332, 0.5008, 0.0551], ["Ga", 0.0007, 0.8333, 0.0543], ["Ga", 0.0007, 0.3343, 0.0551], ["N", 0.0, 0.5, 0.0687], ["N", 0.1667, 0.8333, 0.0687], ["N", 0.0, 0.0, 0.0687], ["N", 0.1667, 0.3333, 0.0687], ["N", 0.3333, 0.6667, 0.0687], ["N", 0.3333, 0.1667, 0.0687], ["N", 0.5, 0.5, 0.0687], ["N", 0.6667, 0.8333, 0.0687], ["N", 0.5, 0.0, 0.0687], ["N", 0.6667, 0.3333, 0.0687], ["N", 0.8333, 0.6667, 0.0687], ["N", 0.8333, 0.1667, 0.0687], ["Ga", 0.0, 0.5, 0.1102], ["Ga", 0.1667, 0.8333, 0.1102], ["Ga", 0.0, 0.0, 0.1102], ["Ga", 0.1667, 0.3333, 0.1102], ["Ga", 0.3333, 0.6667, 0.1102], ["Ga", 0.3333, 0.1667, 0.1102], ["Ga", 0.5, 0.5, 0.1102], ["Ga", 0.6667, 0.8333, 0.1102], ["Ga", 0.5, 0.0, 0.1102], ["Ga", 0.6667, 0.3333, 0.1102], ["Ga", 0.8333, 0.6667, 0.1102], ["Ga", 0.8333, 0.1667, 0.1102], ["N", 0.1667, 0.6667, 0.1238], ["N", 0.3333, 1.0, 0.1238], ["N", 0.1667, 0.1667, 0.1238], ["N", 0.3333, 0.5, 0.1238], ["N", 0.5, 0.8333, 0.1238], ["N", 0.5, 0.3333, 0.1238], ["N", 0.6667, 0.6667, 0.1238], ["N", 0.8333, 1.0, 0.1238], ["N", 0.6667, 0.1667, 0.1238], ["N", 0.8333, 0.5, 0.1238], ["N", 0.0, 0.8333, 0.1238], ["N", 1.0, 0.3333, 0.1238], ["Ga", 0.1667, 0.6667, 0.1653], ["Ga", 0.3333, 1.0, 0.1653], ["Ga", 0.1667, 0.1667, 0.1653], ["Ga", 0.3333, 0.5, 0.1653], ["Ga", 0.5, 0.8333, 0.1653], ["Ga", 0.5, 0.3333, 0.1653], ["Ga", 0.6667, 0.6667, 0.1653], ["Ga", 0.8333, 1.0, 0.1653], ["Ga", 0.6667, 0.1667, 0.1653], ["Ga", 0.8333, 0.5, 0.1653], ["Ga", 0.0, 0.8333, 0.1653], ["Ga", 1.0, 0.3333, 0.1653], ["N", 0.0, 0.5, 0.1789], ["N", 0.1667, 0.8333, 0.1789], ["N", 0.0, 0.0, 0.1789], ["N", 0.1667, 0.3333, 0.1789], ["N", 0.3333, 0.6667, 0.1789], ["N", 0.3333, 0.1667, 0.1789], ["N", 0.5, 0.5, 0.1789], ["N", 0.6667, 0.8333, 0.1789], ["N", 0.5, 0.0, 0.1789], ["N", 0.6667, 0.3333, 0.1789], ["N", 0.8333, 0.6667, 0.1789], ["N", 0.8333, 0.1667, 0.1789], ["Ga", 0.0, 0.5, 0.2204], ["Ga", 0.1667, 0.8333, 0.2204], ["Ga", 0.0, 0.0, 0.2204], ["Ga", 0.1667, 0.3333, 0.2204], ["Ga", 0.3333, 0.6667, 0.2204], ["Ga", 0.3333, 0.1667, 0.2204], ["Ga", 0.5, 0.5, 0.2204], ["Ga", 0.6667, 0.8333, 0.2204], ["Ga", 0.5, 0.0, 0.2204], ["Ga", 0.6667, 0.3333, 0.2204], ["Ga", 0.8333, 0.6667, 0.2204], ["Ga", 0.8333, 0.1667, 0.2204], ["N", 0.1667, 0.6667, 0.234], ["N", 0.3333, 1.0, 0.234], ["N", 0.1667, 0.1667, 0.234], ["N", 0.3333, 0.5, 0.234], ["N", 0.5, 0.8333, 0.234], ["N", 0.5, 0.3333, 0.234], ["N", 0.6667, 0.6667, 0.234], ["N", 0.8333, 1.0, 0.234], ["N", 0.6667, 0.1667, 0.234], ["N", 0.8333, 0.5, 0.234], ["N", 0.0, 0.8333, 0.234], ["N", 1.0, 0.3333, 0.234], ["H", 0.3333, 1.0, 0.2557], ["H", 0.1667, 0.1667, 0.2557], ["H", 0.3333, 0.5, 0.2557], ["H", 0.5, 0.8333, 0.2557], ["H", 0.6667, 0.6667, 0.2557], ["H", 0.6667, 0.1667, 0.2557], ["H", 0.8333, 0.5, 0.2557], ["H", 0.0, 0.8333, 0.2557], ["H", 1.0, 0.3333, 0.2557], ["Sc", 0.9976, 0.3648, 0.9386], ["O", 0.815, 0.6323, 0.6834], ["O", 0.5204, 0.9945, 0.9095], ["O", 0.6206, 0.3618, 0.9638], ["Sc", 0.6942, 0.5844, 0.7176], ["B", 0.497, 0.2764, 0.9493], ["B", 0.1038, 0.26, 0.8871], ["O", 0.7556, 0.2588, 0.6757], ["O", 0.5514, 0.3278, 0.7044], ["Sc", 0.4427, 0.0415, 0.8069], ["O", 0.6829, 0.3307, 0.6343], ["O", 0.8637, 0.6143, 0.7405], ["O", 0.4414, 0.0321, 0.7331], ["O", 0.6066, 0.0589, 0.784], ["O", 0.6573, 0.6793, 0.801], ["Sc", 0.855, 0.7998, 0.8228], ["O", 0.6049, 0.7714, 0.7594], ["B", 0.1763, 0.8975, 0.901], ["Sc", 0.9788, 0.7984, 0.6591], ["Sc", 0.4502, 0.8802, 0.8756], ["O", 0.6305, 0.626, 0.8993], ["O", 0.9606, 0.2958, 0.7131], ["O", 0.1095, 0.4177, 0.8366], ["O", 0.7524, 0.2604, 0.737], ["O", 0.5561, 0.7824, 0.8793], ["O", 0.0428, 0.3104, 0.9041], ["O", 0.3569, 0.8567, 0.7859], ["O", 0.4947, 0.3196, 0.9227], ["O", 0.3983, 0.0587, 0.6771], ["B", 0.8454, 0.9456, 0.9471], ["O", 0.2025, 0.3953, 0.9614], ["O", 0.8053, 0.234, 0.828], ["O", 0.1538, 0.2138, 0.7351], ["O", 0.2658, 0.1077, 0.8527], ["Sc", 0.9908, 0.6697, 0.938], ["O", 0.1448, 0.8367, 0.7476], ["O", 0.3402, 0.6672, 0.6332], ["O", 0.1689, 0.4831, 0.68], ["O", 0.7799, 0.5841, 0.8333], ["O", 0.7927, 0.3844, 0.8756], ["B", 0.2076, 0.3433, 0.7381], ["O", 0.4584, 0.5006, 0.9619], ["O", 0.9713, 0.477, 0.7394], ["O", 0.2721, 0.0317, 0.9076], ["O", 0.9557, 0.7734, 0.7905], ["Sc", 0.94, 0.1061, 0.722], ["O", 0.4389, 0.6901, 0.6825], ["O", 0.0376, 0.909, 0.8473], ["O", 0.775, 0.7991, 0.8668], ["O", 0.9643, 0.9725, 0.9607], ["Sc", 0.1775, 0.5785, 0.7167], ["O", 0.8192, 0.6602, 0.9596], ["O", 0.006, 0.4747, 0.6357], ["O", 0.1199, 0.624, 0.8172], ["B", 0.3365, 0.5142, 0.9598], ["O", 0.1299, 0.7874, 0.6348], ["O", 0.2255, 0.9594, 0.8144], ["O", 0.1841, 0.832, 0.9586], ["O", 0.4683, 0.0008, 0.6337], ["O", 0.8421, 0.9778, 0.9188], ["Sc", 0.1633, 0.6394, 0.6532], ["O", 0.1067, 0.9486, 0.6894], ["Sc", 0.4994, 0.9117, 0.756], ["Sc", 0.1578, 0.1203, 0.6644], ["O", 0.3293, 0.2998, 0.6833], ["Sc", 0.6981, 0.0658, 0.9348], ["B", 0.8852, 0.52, 0.7538], ["B", 0.6156, 0.6632, 0.7737], ["O", 0.352, 0.6438, 0.962], ["B", 0.4519, 0.7925, 0.7007], ["O", 0.0661, 0.583, 0.9081], ["O", 0.0216, 0.9753, 0.6357], ["O", 0.3332, 0.1239, 0.6347], ["B", 0.9258, 0.0651, 0.7843], ["Sc", 0.9727, 0.2204, 0.8302], ["O", 0.9069, 0.0104, 0.8111], ["Sc", 0.3652, 0.2307, 0.8848], ["Sc", 0.579, 0.1525, 0.7049], ["O", 0.386, 0.1596, 0.9616], ["O", 0.9457, 0.0024, 0.7609], ["O", 0.0363, 0.8368, 0.9049], ["Sc", 0.9529, 0.9536, 0.8846], ["O", 0.828, 0.4601, 0.7788], ["O", 0.7803, 0.7958, 0.7263], ["O", 0.5998, 0.5472, 0.7598], ["Sc", 0.3547, 0.4899, 0.6621], ["B", 0.1571, 0.6608, 0.8883], ["O", 0.9971, 0.1346, 0.6814], ["O", 0.5482, 0.3494, 0.8635], ["Sc", 0.964, 0.8278, 0.7512], ["B", 0.6483, 0.7385, 0.8824], ["Sc", 0.3701, 0.9779, 0.9395], ["O", 0.8235, 0.6607, 0.6308], ["O", 0.8141, 0.2005, 0.6331], ["B", 0.7069, 0.8519, 0.7388], ["O", 0.9313, 0.1938, 0.7819], ["B", 0.175, 0.9941, 0.8383], ["B", 0.3988, 0.0613, 0.6484], ["O", 0.2048, 0.6336, 0.864], ["O", 0.7125, 0.8923, 0.96], ["Sc", 0.7661, 0.2419, 0.7861], ["O", 0.6696, 0.8499, 0.6334], ["O", 0.7233, 0.9777, 0.7324], ["O", 0.1679, 0.3156, 0.6381], ["O", 0.5386, 0.0213, 0.9629], ["Sc", 0.6771, 0.4869, 0.799], ["O", 0.5052, 0.0321, 0.8468], ["O", 0.5016, 0.4952, 0.6339], ["O", 0.5361, 0.9268, 0.6913], ["Sc", 0.6425, 0.5337, 0.9367], ["B", 0.463, 0.3669, 0.6931], ["Sc", 0.151, 0.7795, 0.7922], ["O", 0.3712, 0.758, 0.7249], ["B", 0.1391, 0.5515, 0.8379], ["Sc", 0.7154, 0.5267, 0.8722], ["O", 0.0135, 0.1472, 0.8685], ["B", 0.7471, 0.2621, 0.6472], ["O", 0.5304, 0.5127, 0.6883], ["O", 0.2376, 0.8137, 0.8938], ["Sc", 0.6788, 0.5136, 0.6539], ["Sc", 0.9921, 0.3012, 0.6652], ["Sc", 0.2512, 0.9128, 0.7106], ["O", 0.8663, 0.1892, 0.9619], ["Sc", 0.5177, 0.8476, 0.651], ["B", 0.8865, 0.3369, 0.7292], ["O", 0.1587, 0.7175, 0.6916], ["O", 0.9935, 0.5201, 0.9623], ["O", 0.2408, 0.302, 0.8888], ["O", 0.7865, 0.2851, 0.9213], ["O", 0.2573, 0.4733, 0.7405], ["O", 0.5958, 0.2746, 0.8078], ["B", 0.792, 0.3864, 0.9044], ["O", 0.7934, 0.509, 0.9146], ["Sc", 0.6494, 0.2426, 0.8481]]}, "definitions": "The barrier for holes is the channel's valence edge less the insulator's, and that for electrons is the insulator's conduction edge less the channel's. By our own rule, the glass's valence edge passes over one filled level for every 20 anions, which in oxides usually puts it 0.2 to 0.7 eV under the highest, and with nitrogen can put it further. Its conduction edge passes over up to as many empty levels that are spread over fewer than ten atoms.", "run_times": ["r²SCAN and HSE06 on the channel's crystal (4 atoms): 11 s on 16 vCPUs (Intel Xeon).", "melt, quench and vibrations of the glass with PET-MAD, 6 runs (115 atoms): 1,455 to 3,035 s each on 4 vCPUs (AMD EPYC, Intel Xeon).", "r²SCAN relaxation of the glass in the DFT code, 6 runs (115 atoms): 181 to 1,124 s each on 16 vCPUs (AMD EPYC, Intel Xeon).", "levels of the glass in the DFT code, once with HSE06 and twice with dielectric-dependent PBE0, 6 runs (115 atoms): 339 to 747 s each on 16 vCPUs (AMD EPYC, Intel Xeon).", "melt and quench of the insulator on the channel with PET-MAD, 10 runs (302 atoms): 718 to 1,752 s each on 16 vCPUs (AMD EPYC, Intel Xeon).", "r²SCAN relaxation of the stack in the DFT code, 10 runs (392 atoms): 630 to 1,550 s each on 16 vCPUs (Intel Xeon)."]}